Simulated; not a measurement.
{"step": "CH3NC(CH3)NC* + O* → CH2NC(CH3)NC* + OH*", "face": "Ru(10-15)", "about": "Part of a network of reactions for the thermal atomic layer deposition of Ru on itself. The slab was cut from the crystal at rev-vdW-DF2's lattice (a = 2.711, c = 4.276 Å), and is 7.2 Å thick, with its lowest 50% of atoms held. It has narrow (0001) terraces, between steps of both close-packed sorts. In rev-vdW-DF2's tests of this slab with Cl, CO and an adatom, a finer k-mesh than the energies' moved an energy of adsorption by up to 0.01 eV (0.6%), a wider cell (where the site was the same) by 0.01 eV (0.6%), and more held layers by 0.13 eV (7.0%), where the percentages are of those energies' mean size.", "method": "Plane-wave PAW DFT in our DFT code. rev-vdW-DF2 made the structures and vibrations, from starts that learned potentials proposed, and r²SCAN+rVV10, optB88-vdW and RPBE are single points on those structures. optB88-vdW is close kin to rev-vdW-DF2, so their agreement shows little, and RPBE has no dispersion, so it binds large fragments too weakly. A star marks what is adsorbed. Each fragment is alone in its cell on a clean face, where a film that grows is crowded and rough. Energies are electronic, with no zero-point energy unless they say so. The slab is Ru80, with its lowest 40 atoms held, in a cell of 1.35 nm² by 25 Å, with a dipole correction. Its k-mesh is 2×2 shifted for structures and 3×3 for energies, which are extrapolated from a Gaussian smearing of 0.2 eV. Each energy had a search for lower electronic states. rev-vdW-DF2's also tested for a magnet, and the other methods have spin only where it found one. Wavenumbers are with the slab held still, so by the reduced mass the stretch of a bond to one of its atoms is too low, by up to about half where that atom is much the lighter. Reactants and products are each at their lowest found, and apart, from runs that aren't among those timed here. Atoms count as bonded within 1.22 times the sum of their covalent radii plus 0.1 Å, and hollows of different stacking aren't told apart.", "search": "The learned potential PET-MAD began 18 scans and 40 guesses with the bonds half made, and refined the lowest, which it also tried at 24 other places. Another learned potential climbed from 32 copies of the lowest tops. DFT tried 1 of the lowest paths, and a lower one may exist. Moves between sites and conformers are taken to be faster than the step. One calculator jumped between all these structures, which is the likely cause of any warning on its trajectory's energy.", "known_errors": ["Against 15 barriers of small molecules on Ru, Rh, Ir and NiAl, derived from measurements (three are those of functionals that match molecular beams, one of them RPBE), the mean absolute error was 0.41 eV (46% of the mean size) in rev-vdW-DF2, 0.50 (55%) in r²SCAN+rVV10, 0.35 (39%) in optB88-vdW and 0.16 (18%) in RPBE. On average rev-vdW-DF2 put the 7 from the gas 0.56 eV (77%) too low, the 5 splittings on the surface 0.29 eV (31%) too low and the 3 recombinations 0.28 eV (22%) too high. In rev-vdW-DF2, 29 differences between them of over 0.2 eV (0.87 on average) were 58% off, and 86% had the right sign. So rev-vdW-DF2 missed our pass mark (0.2 eV and 25%, with differences under 50% off and 85% right in sign). RPBE met it. Trends between faces are barely tested. No measured case had a halogen, a precursor or a large ligand, or was on Mo or a silicide.", "A random 162 steps were searched again on PET-MAD alone, about three times as hard and from another seed. In rev-vdW-DF2 its top was over 0.1 eV lower (about 14% of a typical barrier) in 24, and that much higher in 11. Only 10 of the lower ones were converged saddles that lead to the products, and those were at most 0.5 eV lower.", "As a test of the program alone, VASP made r²SCAN+rVV10 single points on the same structures for 1099 steps of smaller fragments without spin. Its barriers differed from our DFT code's by a mean 0.004 eV (0.6% of their mean size), and by at most 0.03."], "outcome": "The top is a saddle that was converged on DFT's forces, with a negative curvature along its mode. DFT relaxations from its two sides gave the structures before and after it. Those could stop at 0.05 eV/Å, so either may be a shelf and no true minimum.", "top_above_the_reactants_eV": {"rev-vdW-DF2": 1.5, "r²SCAN+rVV10": 1.52, "optB88-vdW": 1.57, "RPBE": 1.68, "range": "0.18 eV, 11% of their mean size (0.07 eV without RPBE)"}, "reaction_energy_eV": {"rev-vdW-DF2": -0.01, "r²SCAN+rVV10": -0.05, "optB88-vdW": 0.05, "RPBE": 0.2, "range": "0.25 eV, of values near zero (0.10 eV without RPBE)", "signs": "differ"}, "rates": {"about": "By transition-state theory, at kT/h over the highest in free energy of the top and the two sides, with no tunnelling, diffusion or count of equivalent paths. Where two fragments meet, a constant is per site, and is to be multiplied by both coverages. The adsorbate's atoms vibrate harmonically on a rigid slab, with imaginary modes and those under 50 cm⁻¹ raised to that, which understates the entropy of what is loosely bound.", "°C": [200, 300, 400], "forward": {"rev-vdW-DF2_zero_point_change_to_the_top_eV": -0.17, "rev-vdW-DF2_prefactor_over_the_top_at_300_°C_per_s": "2.9e+12", "log10_rate_constant_per_s": {"rev-vdW-DF2": [-1.7, 0.8, 2.6], "r²SCAN+rVV10": [-1.9, 0.7, 2.5], "optB88-vdW": [-2.4, 0.2, 2.1], "RPBE": [-3.7, -0.8, 1.2], "range": [2.0, 1.6, 1.4], "range_without_RPBE": [0.7, 0.6, 0.5]}}, "backward": {"rev-vdW-DF2_zero_point_change_to_the_top_eV": -0.12, "rev-vdW-DF2_prefactor_over_the_top_at_300_°C_per_s": "5.1e+12", "log10_rate_constant_per_s": {"rev-vdW-DF2": [-2.1, 0.5, 2.4], "r²SCAN+rVV10": [-2.8, 0.0, 1.9], "optB88-vdW": [-2.3, 0.4, 2.2], "RPBE": [-1.9, 0.7, 2.5], "range": [0.9, 0.7, 0.6], "range_without_RPBE": [0.7, 0.5, 0.5]}}}, "in_rev-vdW-DF2": {"apart": {"CH3NC(CH3)NC*": "C to 4 Ru; N to 1 Ru (×2)", "O*": "O to 2 Ru", "CH2NC(CH3)NC*": "C to 4 Ru; N to 1 Ru (×2); C to 1 Ru", "OH*": "O to 2 Ru"}, "along_the_path": {"before": {"eV_against_the_top_on_the_structures_mesh": -1.33, "parting_C9–H12_Å": 1.1, "forming_H12–O13_Å": 2.78, "bonded": "C to 4 Ru; N to 1 Ru (×2); O to 2 Ru"}, "top": {"eV_against_the_top_on_the_structures_mesh": 0.0, "parting_C9–H12_Å": 1.42, "forming_H12–O13_Å": 1.26, "bonded": "C to 4 Ru; N to 1 Ru (×2); C to 1 Ru; H to 1 Ru; O to 2 Ru"}, "after": {"eV_against_the_top_on_the_structures_mesh": -1.18, "parting_C9–H12_Å": 2.71, "forming_H12–O13_Å": 0.98, "bonded": "C to 4 Ru; N to 1 Ru (×2); C to 1 Ru; O to 2 Ru"}}, "at_the_top": {"bonds_to_the_slab_Å": {"C1–Ru(s)": [2.08, 2.16, 2.17, 2.19], "N2–Ru(s)": [2.29], "N8–Ru(s)": [2.04], "C9–Ru(s)": [2.45], "H12–Ru(s)": [1.88], "O13–Ru(s)": [1.9, 2.17]}, "own_bonds_Å": {"C1–N2": 1.39, "N2–C3": 1.36, "C3–C4": 1.49, "C3–N8": 1.34, "N8–C9": 1.43}, "bader_charge_e": -1.59, "bader_charges_e": {"C1": -0.14, "N2": -1.08, "C3": 0.95, "C4": 0.02, "N8": -1.09, "C9": 0.13, "O13": -0.93}, "work_function_eV": {"clean": 4.87, "with_it": 4.46}, "d_band_centre_of_the_bonded_atoms_when_clean_eV": -1.41, "largest_move_of_a_slab_atom_Å": 0.18, "wavenumbers_cm-1": "1455i 94 97 116 172 187 214 263 281 300 314 352 422 451 499 546 572 651 703 832 931 957 1005 1060 1093 1142 1179 1296 1349 1398 1405 1420 1434 1565 2906 2923 2983 3013 3044", "structure_Å": "C1 0.00 0.00 0.00; N2 -0.97 -0.49 0.87; C3 -0.53 -1.47 1.70; C4 -1.47 -2.10 2.67; H5 -1.03 -2.12 3.68; H6 -1.70 -3.14 2.39; H7 -2.41 -1.53 2.69; N8 0.75 -1.86 1.55; C9 1.31 -3.02 2.15; H10 2.25 -2.80 2.67; H11 0.61 -3.54 2.84; H12 1.45 -4.34 1.64; O13 1.87 -5.49 1.31; Ru(s) -0.64 1.28 -1.51; Ru(s) -0.34 -1.45 -1.57; Ru(s) 1.56 1.54 -0.13; Ru(s) 1.79 -1.20 -0.07; Ru(s) -2.70 -0.35 -0.64; Ru(s) 2.19 -3.80 0.00; Ru(s) 2.50 -6.64 -0.06"}}, "run_times": ["a search for a fragment's poses with the learned potential PET-MAD (92 atoms): 1,124 s on 16 vCPUs (AMD EPYC).", "a search for a step's saddles with the learned potential PET-MAD (93 atoms): 1,054 s on 16 vCPUs (AMD EPYC).", "rev-vdW-DF2 search for a saddle and its ends in our DFT code, with the learned potential PET-MAD choosing the steps (93 atoms): 1,170 s on 16 vCPUs (AMD EPYC).", "rev-vdW-DF2 relaxation of a slab in our DFT code (80 atoms): 45 s on 16 vCPUs (AMD EPYC).", "rev-vdW-DF2 single point on a slab in our DFT code, with a search for lower electronic states, 3 runs (80 to 93 atoms): 31 to 942 s each on 16 vCPUs (AMD EPYC, Intel Xeon).", "r²SCAN+rVV10 single point on a slab in our DFT code, with a search for lower electronic states, 2 runs (80 to 93 atoms): 170 to 284 s each on 16 vCPUs (AMD EPYC).", "optB88-vdW single point on a slab in our DFT code, with a search for lower electronic states, 2 runs (80 to 93 atoms): 45 to 150 s each on 16 vCPUs (AMD EPYC, Intel Xeon).", "RPBE single point on a slab in our DFT code, with a search for lower electronic states, 2 runs (80 to 93 atoms): 39 to 52 s each on 16 vCPUs (AMD EPYC).", "searches for saddles and their ends with a learned potential, and not DFT (93 atoms): 17 s on one shared H100.", "rev-vdW-DF2 force constants of an adsorbate by finite differences in our DFT code, 3 runs (93 atoms): 596 to 1,198 s each on 16 vCPUs (AMD EPYC, Intel Xeon)."]}